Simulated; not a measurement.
{"series": "MoOF2* → MoF2* + O*, on the clean faces of conductors", "what_changes": "the face", "about": "These values are gathered from the members' own records, and the series may have further members that aren't given here. A pair of members is compared in the methods that have both. The methods disagree on it if two put it in opposite orders, each by more than any stated margin, and it's otherwise too close to tell if one is within that margin. Signs are counted likewise. A percentage is null where the mean size is within the margin. Agreement between methods doesn't show that they're right.", "quantities": [{"quantity": "the reaction's energy, in eV", "methods_and_checks": ["Plane-wave PAW DFT. rev-vdW-DF2 made the structures and vibrations, from starts that learned potentials proposed, and r²SCAN+rVV10, optB88-vdW and RPBE are single points on those structures. optB88-vdW is close kin to rev-vdW-DF2, so their agreement shows little, and RPBE has no dispersion, so it binds large fragments too weakly. A star marks what is adsorbed. Each fragment is alone in its cell on a clean face, where a film that grows is crowded and rough. Energies are electronic, with no zero-point energy unless they say so. Against 9 binding energies of H, O and small molecules on Ru, Rh and Ir, derived from measurements, the mean absolute error was 0.33 eV (29% of the mean size) in rev-vdW-DF2, 0.49 (43%) in r²SCAN+rVV10, 0.33 (29%) in optB88-vdW and 0.29 (25%) in RPBE. In rev-vdW-DF2, all of them were too strong. RPBE's error is mostly that of NH₃ and two alkanes, which it binds too weakly or not at all. In rev-vdW-DF2, 7 differences between them of over 0.2 eV (0.61 on average) were 25% off, and 100% had the right sign. So rev-vdW-DF2 missed our pass mark (0.2 eV and 25%, with differences under 50% off and 85% right in sign). Trends between faces are barely tested. No measured case had a halogen, a precursor or a large ligand, or was on Mo or a compound. In all 26 whole reactions that were checked against tabulated enthalpies (of metal halides, carbonyls and RuO₄), all four methods put the way from the gaseous precursor to the film too far uphill, by a mean 1.6 to 1.9 eV a molecule (47% to 57% of the mean size). Their spread doesn't show this error, and how it's shared among the steps is unknown."], "members": [{"member": "Mo(110)", "rev-vdW-DF2": -0.71, "r²SCAN+rVV10": -0.76, "optB88-vdW": -0.73, "RPBE": -0.63}, {"member": "Mo(111)", "rev-vdW-DF2": 0.13, "r²SCAN+rVV10": 0.18, "optB88-vdW": 0.15, "RPBE": 0.2}, {"member": "Mo(321)", "rev-vdW-DF2": -0.18, "r²SCAN+rVV10": -0.23, "optB88-vdW": -0.17, "RPBE": -0.24}], "agreement": {"margin": 0.05, "all methods but RPBE": {"on_each_member's_sign": {"agree": 3, "disagree": 0}, "on_each_pair's_order": {"agree": 3, "disagree": 0}}, "all methods": {"on_each_member's_sign": {"agree": 3, "disagree": 0}, "on_each_pair's_order": {"agree": 3, "disagree": 0}}, "r²SCAN+rVV10 against rev-vdW-DF2": {"on_each_member's_sign": {"agree": 3, "disagree": 0}, "on_each_pair's_order": {"agree": 3, "disagree": 0}, "mean_difference": -0.0167, "mean_absolute_difference_as_percent_of_the_mean_size": 14.7, "mean_absolute_difference_in_changes_between_members_as_percent_of_their_mean_size": 11.9}, "optB88-vdW against rev-vdW-DF2": {"on_each_member's_sign": {"agree": 3, "disagree": 0}, "on_each_pair's_order": {"agree": 3, "disagree": 0}, "mean_difference": 0.00333, "mean_absolute_difference_as_percent_of_the_mean_size": 4.9, "mean_absolute_difference_in_changes_between_members_as_percent_of_their_mean_size": 4.8}, "RPBE against rev-vdW-DF2": {"on_each_member's_sign": {"agree": 3, "disagree": 0}, "on_each_pair's_order": {"agree": 3, "disagree": 0}, "mean_difference": 0.03, "mean_absolute_difference_as_percent_of_the_mean_size": 20.6, "mean_absolute_difference_in_changes_between_members_as_percent_of_their_mean_size": 16.7}}}, {"quantity": "the barrier, as the rise from the reactants to the highest of them, the top and the products, in eV", "methods_and_checks": ["Plane-wave PAW DFT. rev-vdW-DF2 made the structures and vibrations, from starts that learned potentials proposed, and r²SCAN+rVV10, optB88-vdW and RPBE are single points on those structures. optB88-vdW is close kin to rev-vdW-DF2, so their agreement shows little, and RPBE has no dispersion, so it binds large fragments too weakly. A star marks what is adsorbed. Each fragment is alone in its cell on a clean face, where a film that grows is crowded and rough. Energies are electronic, with no zero-point energy unless they say so. Against 15 barriers of small molecules on Ru, Rh, Ir and NiAl, derived from measurements (three are those of functionals that match molecular beams, one of them RPBE), the mean absolute error was 0.41 eV (46% of the mean size) in rev-vdW-DF2, 0.50 (55%) in r²SCAN+rVV10, 0.35 (39%) in optB88-vdW and 0.16 (18%) in RPBE. On average rev-vdW-DF2 put the 7 from the gas 0.56 eV (77%) too low, the 5 splittings on the surface 0.29 eV (31%) too low and the 3 recombinations 0.28 eV (22%) too high. In rev-vdW-DF2, 29 differences between them of over 0.2 eV (0.87 on average) were 58% off, and 86% had the right sign. So rev-vdW-DF2 missed our pass mark (0.2 eV and 25%, with differences under 50% off and 85% right in sign). RPBE met it. Trends between faces are barely tested. No measured case had a halogen, a precursor or a large ligand, or was on Mo or a silicide. In all 26 whole reactions that were checked against tabulated enthalpies (of metal halides, carbonyls and RuO₄), all four methods put the way from the gaseous precursor to the film too far uphill, by a mean 1.6 to 1.9 eV a molecule (47% to 57% of the mean size). Their spread doesn't show this error, and how it's shared among the steps is unknown."], "members": [{"member": "Mo(110)", "note": "On a rigid slab the saddle has no imaginary mode, so its lowest one is left out of the rates. ", "rev-vdW-DF2": 0.24, "r²SCAN+rVV10": 0.24, "optB88-vdW": 0.22, "RPBE": 0.23}, {"member": "Mo(111)", "rev-vdW-DF2": 0.78, "r²SCAN+rVV10": 0.92, "optB88-vdW": 0.74, "RPBE": 0.46}, {"member": "Mo(321)", "rev-vdW-DF2": 0.53, "r²SCAN+rVV10": 0.54, "optB88-vdW": 0.52, "RPBE": 0.43}], "agreement": {"margin": 0.05, "all methods but RPBE": {"on_each_member's_sign": {"agree": 3, "disagree": 0}, "on_each_pair's_order": {"agree": 3, "disagree": 0}}, "all methods": {"on_each_member's_sign": {"agree": 3, "disagree": 0}, "on_each_pair's_order": {"agree": 2, "disagree": 0, "too_close_to_tell": 1}}, "r²SCAN+rVV10 against rev-vdW-DF2": {"on_each_member's_sign": {"agree": 3, "disagree": 0}, "on_each_pair's_order": {"agree": 3, "disagree": 0}, "mean_difference": 0.05, "mean_absolute_difference_as_percent_of_the_mean_size": 9.7, "mean_absolute_difference_in_changes_between_members_as_percent_of_their_mean_size": 25.9}, "optB88-vdW against rev-vdW-DF2": {"on_each_member's_sign": {"agree": 3, "disagree": 0}, "on_each_pair's_order": {"agree": 3, "disagree": 0}, "mean_difference": -0.0233, "mean_absolute_difference_as_percent_of_the_mean_size": 4.5, "mean_absolute_difference_in_changes_between_members_as_percent_of_their_mean_size": 5.6}, "RPBE against rev-vdW-DF2": {"on_each_member's_sign": {"agree": 3, "disagree": 0}, "on_each_pair's_order": {"agree": 2, "disagree": 0, "too_close_to_tell": 1}, "mean_difference": -0.143, "mean_absolute_difference_as_percent_of_the_mean_size": 27.7, "mean_absolute_difference_in_changes_between_members_as_percent_of_their_mean_size": 57.4}}}]}